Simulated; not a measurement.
{"formula": "KPd2(PO4)3", "space_group": "R-3", "property": "relaxed structure and formation energy", "method": {"name": "r²SCAN", "program": "dft", "known_error": "On oxides and halides in our tests, it missed measured formation enthalpies by 0.07 eV per atom and volumes by 1% on average. Its competing phases and elements may have used any of our builds. Put on one zero, their energies agreed within 0.13 meV per atom in nine of ten, but about one magnetic run in fifty ended in another state."}, "notes": ["A learned potential took the relaxation's first steps, and DFT finished it. No distortion of lower symmetry was looked for, except any that an order of spins or orbitals brings, so the crystal may be unstable against one.", "The hull is built from a list of measured and predicted phases of these elements, in the same method. Most of those were relaxed by a learned potential and then loosely by DFT, which in a few left the potential's cell as it was.", "In our tests the cohesive energies of 22 transition metals missed by 0.4 eV per atom on average, and a compound carries its elements' errors in proportion.", "A label such as K1 counts that element's sites, in the structure's order.", "The formation energy is relative to bcc K, fcc Pd (ferromagnetic in r²SCAN, unlike the real metal; the moments lower that metal by about 10 meV per Pd atom), black P (measured enthalpies usually start from red P or else from white P, which lies higher) and O₂ molecules.", "Our list of phases has no other structure of this formula, so none was compared.", "In our tests on compounds of Rh, Ir, Pd, Pt or Au with oxygen or a halogen, the gap in r²SCAN was typically 30 to 50% narrower than HSE06's, which may itself be too wide."], "structure": {"cell": {"a": 8.093, "c": 23.082}, "sites": [["K", "3a", 0, 0, 0], ["K", "3b", 0, 0, 0.5], ["Pd", "6c", 0, 0, 0.1448], ["Pd", "6c", 0, 0, 0.3466], ["P", "18f", 0.0011, 0.2853, 0.2506], ["O", "18f", 0.0125, 0.2119, 0.1906], ["O", "18f", 0.0473, 0.8361, 0.09], ["O", "18f", 0.0991, 0.8724, 0.4004], ["O", "18f", 0.1003, 0.8675, 0.7018]], "relaxed_in": "r²SCAN", "before_relaxation": {"source": "a guess, made by putting other elements into another crystal's structure, and relaxing or resizing it with learned potentials", "space_group": "R-3", "cell": {"a": 8.131, "c": 23.018}, "sites": [["K", "3a", 0, 0, 0], ["K", "3b", 0, 0, 0.5], ["Pd", "6c", 0, 0, 0.145], ["Pd", "6c", 0, 0, 0.3463], ["P", "18f", 0.001, 0.2856, 0.2505], ["O", "18f", 0.0133, 0.213, 0.1902], ["O", "18f", 0.0454, 0.8352, 0.09], ["O", "18f", 0.097, 0.8709, 0.4004], ["O", "18f", 0.1, 0.8681, 0.7023]]}}, "values": {"formation_energy_eV_per_atom": -1.705, "energy_above_hull_meV_per_atom": 2, "cohesive_energy_eV_per_atom": 4.67, "band_gap_eV": 1.64, "gap_is_direct": false, "least_direct_gap_eV": 1.67, "density_g_per_cm3": 4.09, "volume_Å3_per_atom": 12.12, "magnetic_order": "none", "dimensions_of_bonding": 3, "is_polar": false, "nearest_neighbours_Å": {"P–O": 1.53, "Pd–O": 1.97, "K–O": 2.6}, "neighbours": {"K1": "12 O (6 at 2.60 and 6 at 3.15 Å)", "K2": "12 O (6 at 2.80 and 6 at 3.32 Å) [6 more O at 3.68 Å]", "Pd1 and Pd2": "6 O at 1.97 to 2.02 Å [PdO₆ octahedron, angles 83 to 100°]", "P": "4 O (1 at 1.53, 2 at 1.54 and 1 at 1.55 Å)", "O1 and O4": "1 P at 1.53 to 1.55 Å, 1 Pd at 1.97 to 1.98 Å (P–O–Pd 129 to 147°) and 1 K at 3.15 to 3.32 Å", "O2 and O3": "1 P at 1.54 Å, 1 Pd at 2.00 to 2.02 Å (P–O–Pd 133 to 137°) and 1 K at 2.60 to 2.80 Å"}, "shortest_distances_of_other_pairs_Å": {"K–Pd": 3.34, "K–P": 3.49}, "lowest_mixture_of_other_formulas": [{"formula": "PdP2O7", "space_group": "P2_1/c", "share_of_atoms": 0.556, "formation_energy_eV_per_atom": -1.712, "structure_is_by_analogy": true}, {"formula": "K2PdP2O7", "space_group": "Pnma", "share_of_atoms": 0.333, "formation_energy_eV_per_atom": -2.155, "structure_is_from": "the Materials Project"}, {"formula": "PdO2", "space_group": "Pnnm", "share_of_atoms": 0.083, "formation_energy_eV_per_atom": -0.449, "structure_is_by_analogy": true}, {"formula": "O2", "space_group": "C2/m", "share_of_atoms": 0.028, "formation_energy_eV_per_atom": -0.028, "structure_is_from": "the Materials Project"}], "energy_above_that_mixture_meV_per_atom": 2}, "notes_on_the_results": {"notes": ["Through its 6 O, each Pd shares corners with 6 P. Through its 4 O, P shares corners with 4 Pd. That count leaves out K.", "The relaxed crystal is itself among the listed phases, one built by analogy with a form of KSn₂P₃O₁₂.", "No moments survive from a start with parallel spins.", "The band gap is indirect, from the zone-boundary point k = (0.5, 0, 0.5) to a point near k = (0, 0.27, 0.53). The least direct gap lies at a point near k = (0.03, 0.33, 0.35). Here k is in the reciprocal axes of the conventional cell."]}, "run_times": {"relaxation_and_ground_state": ["The learned potential PET-MAD, first guess at the structure, which DFT may not use (36 atoms): 10 s on 4 vCPUs (Intel Xeon).", "r²SCAN single point, 2 runs (36 atoms): 13 s (98 k-points) and 14 s (25 k-points, spin-polarised) on 16 vCPUs (Intel Xeon).", "r²SCAN relaxation (36 atoms, 25 k-points, 6 steps): 19 s on 16 vCPUs (Intel Xeon).", "r²SCAN single point with band energies, 3 runs (36 atoms, 25 k-points): from 14 s (bands at 45 k-points) to 24 s (bands at 52 k-points) on 16 vCPUs (Intel Xeon), summing to 53 s.", "Together these used 27 vCPU-minutes."]}}